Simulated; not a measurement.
{"formula": "Y4PtSe3", "space_group": "I4/mmm", "property": "relaxed structure and formation energy", "method": {"name": "r²SCAN", "program": "dft", "known_error": "On compounds other than oxides and halides in our tests, it missed measured formation enthalpies by 0.06 eV per atom and volumes by 1.6% on average. Its competing phases and elements may have used any of our builds. Put on one zero, their energies agreed within 0.13 meV per atom in nine of ten, but about one magnetic run in fifty ended in another state."}, "notes": ["A learned potential took the relaxation's first steps, and DFT finished it. No distortion of lower symmetry was looked for, except any that an order of spins or orbitals brings, so the crystal may be unstable against one.", "The values with spin–orbit coupling rest on a further run, with no atom moved and the spins started along c. All the others leave it out.", "The hull is built from a list of measured and predicted phases of these elements, in the same method. Most of those were relaxed by a learned potential and then loosely by DFT, which in a few left the potential's cell as it was.", "In our tests the cohesive energies of 22 transition metals missed by 0.4 eV per atom on average, and a compound carries its elements' errors in proportion.", "The states at the Fermi level are averaged over about 0.1 eV.", "A label such as Y1 counts that element's sites, in the structure's order.", "The formation energy is relative to hcp Y (ferromagnetic in r²SCAN, unlike the real metal; the moments lower that metal by about 40 meV per Y atom), fcc Pt and trigonal Se.", "Our list of phases has no other structure of this formula, so none was compared."], "caution": "Some of these results are doubtful; see the notes after them.", "structure": {"cell": {"a": 5.803, "c": 11.558}, "sites": [["Y", "4c", 0, 0.5, 0], ["Y", "4e", 0, 0, 0.2406], ["Pt", "2a", 0, 0, 0], ["Se", "2b", 0, 0, 0.5], ["Se", "4d", 0, 0.5, 0.25]], "relaxed_in": "r²SCAN", "before_relaxation": {"source": "a calculated one, made by putting other elements into a structure from the Materials Project or the Crystallography Open Database and relaxing it with the learned potential PET-OMat", "space_group": "I4/mmm", "cell": {"a": 5.798, "c": 11.604}, "sites": [["Y", "4c", 0, 0.5, 0], ["Y", "4e", 0, 0, 0.2436], ["Pt", "2a", 0, 0, 0], ["Se", "2b", 0, 0, 0.5], ["Se", "4d", 0, 0.5, 0.25]]}}, "values": {"formation_energy_eV_per_atom": -1.826, "energy_above_hull_meV_per_atom": 67, "cohesive_energy_eV_per_atom": 5.54, "band_gap_eV": 0.0, "states_at_fermi_level_per_eV_per_atom": 0.65, "unenhanced_sommerfeld_coefficient_mJ_per_K2_per_mol_of_atoms": 1.54, "density_g_per_cm3": 6.72, "volume_Å3_per_atom": 24.33, "magnetic_order": "ferromagnetic", "kind_of_order_is_decided_in_this_method": false, "net_moment_μB_per_formula_unit": 1.39, "formation_energy_with_spin_orbit_eV_per_atom": -1.826, "band_gap_with_spin_orbit_eV": 0.0, "states_at_fermi_level_with_spin_orbit_per_eV_per_atom": 0.74, "dimensions_of_bonding": 3, "is_polar": false, "nearest_neighbours_Å": {"Y–Pt": 2.78, "Y–Se": 2.89}, "neighbours": {"Y1": "4 Se (2 at 2.89 and 2 at 2.90 Å) and 2 Pt at 2.90 Å", "Y2": "1 Pt at 2.78 Å and 5 Se (4 at 2.90 and 1 at 3.00 Å)", "Pt": "6 Y (2 at 2.78 and 4 at 2.90 Å) [octahedron]", "Se1": "6 Y (4 at 2.90 and 2 at 3.00 Å)", "Se2": "6 Y (2 at 2.89 and 4 at 2.90 Å)"}, "lowest_mixture_of_other_formulas": [{"formula": "Y6PtSe5", "space_group": "C2/m", "share_of_atoms": 0.9, "formation_energy_eV_per_atom": -1.953, "structure_is_from": "Alexandria"}, {"formula": "YPt", "space_group": "Pnma", "share_of_atoms": 0.1, "formation_energy_eV_per_atom": -1.351, "structure_is_from": "the Materials Project"}], "energy_above_that_mixture_meV_per_atom": 67}, "notes_on_the_results": {"notes": ["Through its 4 Se, Y1 shares edges with 4 Y, and corners with 12 Y (Y–Se–Y 88 to 180°). Through its 5 Se, Y2 shares edges with 8 Y, and corners with 9 Y (Y–Se–Y 88 to 180°). That count leaves out Pt.", "The magnetic order is undecided, since the lowest states are too close to rank with confidence. DFT often gives a metal weak moments that the real one lacks, so this one's may not be real."]}, "run_times": {"relaxation_and_ground_state": ["r²SCAN single point, 12 runs: from 4 s (8 atoms, 200 k-points, light settings) to 62 s (8 atoms, 200 k-points, spin-polarised, light settings) on 4 vCPUs, summing to 4.6 min.", "r²SCAN single point (16 atoms, 108 k-points, spin-polarised, light settings): 45 s on 16 vCPUs (AMD EPYC).", "r²SCAN relaxation, 3 runs (8 atoms, 5 steps): from 22 s (200 k-points) to 54 s (200 k-points, spin-polarised) on 4 vCPUs (Intel Xeon), summing to 2.0 min.", "r²SCAN single point with band energies (8 atoms, 432 k-points, bands at 105 k-points, spin-polarised): 70 s on 4 vCPUs (Intel Xeon).", "r²SCAN single point with density of states (8 atoms, 5×5×5 k-mesh, 10×10×10 k-mesh for the density of states, spin-polarised): 8 s on 16 vCPUs (AMD EPYC).", "r²SCAN+SOC single point with density of states (8 atoms, 5×5×5 k-mesh, 10×10×10 k-mesh for the density of states): 97 s on 16 vCPUs (Intel Xeon).", "Together these used 71 vCPU-minutes."]}}